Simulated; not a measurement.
{"step": "Si–H–Si → Si–Si + H on a nearby anion, in a cell of charge +1", "site": "a vacancy of O", "place": "5.4 Å into the amorphous SiO₂ from interface 1, amorphous InGaZnO₄ under amorphous SiO₂", "stack": "amorphous SiO₂ on amorphous InGaZnO₄ (model 2)", "series": ["the reactions of one O vacancy (at O130, a vacancy of O) in a stack of amorphous SiO₂ on amorphous InGaZnO₄ (model 2), by the reagent", "the step Si–H–Si → Si–Si + H on a nearby anion, in a cell of charge +1, at the O vacancy of amorphous SiO₂ in a stack of amorphous SiO₂ on amorphous InGaZnO₄ (model 2), by its depth at interface 1, amorphous InGaZnO₄ under amorphous SiO₂"], "model": "The clean cell has 245 atoms and is 11.0 × 11.0 Å in the plane. It repeats 14 Å of amorphous InGaZnO₄ and 13 Å of amorphous SiO₂, with no vacuum. The periodic stack has 14 Å of amorphous InGaZnO₄ and 13 Å of amorphous SiO₂, with two abrupt interfaces and no hydrogen. Both glasses were melted and quenched together, with walls to keep their cations from mixing, on the learned potential NEP89, and then annealed on the learned potential PET-MAD, while a restraint kept the layers from polarising along the normal. This one was chosen from 8 that r²SCAN relaxed, by their energies, gaps, built-in fields and odd coordinations. r²SCAN aged it by keeping whichever of 280 local disturbances lowered it, and relaxed its atoms and its period at a fixed area. It is one model of many possible local structures.", "method": "Plane-wave PAW DFT in our DFT code, with waves that fade out about a cutoff of 510 eV and end at 561, the one k-point (¼, ¼, ¼) and 0.01 eV of Gaussian smearing. A model of springs sketched routes for this step, with its possible partners and the sides from which they meet. A learned potential followed those, and proposed 4 routes. The meta-GGA r²SCAN took a single point at each one's top, and relaxed the ends of each, with all atoms free in a fixed lattice. It ran a climbing-image nudged elastic band of five inner images on 3 of them, and the one with about the lowest top is given, with a preference for the named bonds and for low ends. The screened hybrid HSE06 then relaxed that route's ends and band again. The values in the double range-separated hybrid HISS are single points on HSE06's structures. A charge's periodic images are removed by this study's own solution of Komsa and Pasquarello's model for layered dielectrics. A band edge is the bulk's in the same functional, lined up by the potential in its layer. Every functional's start, top and end were solved with a search for lower electronic states. This is one step at one site of one model, and another mechanism can be lower. The energies have no vibrations, tunnelling or temperature.", "known_errors": "Against 10 measured activation energies of H₂'s reaction with dangling bonds and of the H's loss, with zero-point terms, HSE06 was 0.35 eV off on average (16% of their size). That missed our marks, but beat predicting no change between like cases. The others' mean misses were: HISS 0.36 eV (17%), r²SCAN 0.39 eV (18%). At the Si and Ge of a channel, its barriers counted from H₂ in the gas were on average 0.33 eV too low (21%), and its energies to free an H atom 0.48 eV too high (18%). Some of the measured barriers count from H₂ dissolved in the oxide, which could move that first error by 0.1 eV (6%) either way. Those are all in Si, SiGe, SiC or SiO₂, and no other material's, passivant's or step's energy was checked. In 162 cases drawn at random, a wider search from another seed found a top over 0.1 eV lower in r²SCAN for 11, by up to 1.05 eV (65% of its barrier). In 124 cases, VASP's r²SCAN barrier on the same structures differed by 0.01 eV on average (0.9%).", "notes": ["In r²SCAN another route's end, with the products placed otherwise, lies 0.16 eV under this one's, so the barrier from there is that much higher."], "conventions": "The reaction energy is the end's less the start's. Each is this route's own local minimum, with the reactants or the products side by side, and their lowest form can lie well under it. Atoms keep their numbers in the clean stack, but for added ones and the site's own H, which follow those, and z runs across the layers. Each near atom is given in one periodic image, so a bond may cross the cell's edge. An IAO charge is an atom's charge in our DFT code's intrinsic atomic orbitals. This thin cell's gap is wider than the bulk's, so it can hold a carrier on atoms that it would leave in a thick layer.", "bonds_in_HSE06": {"broken": ["Si152–H246", "Si170–H246"], "formed": ["O95–H246", "Si152–Si170"]}, "barrier_eV": {"HSE06": 2.16, "HISS": 2.36, "r²SCAN": 2.18}, "reverse_barrier_eV": {"HSE06": 1.78, "HISS": 1.88, "r²SCAN": 1.64}, "reaction_energy_eV": {"HSE06": 0.38, "HISS": 0.48, "r²SCAN": 0.55}, "agreement_of_the_functionals": {"spread_of_the_barrier": "0.20 eV, or 9% of HSE06's barrier", "all_give_the_reaction_energy_one_sign": true}, "paths": {"HSE06": {"distance_along_it_angstrom": [0.0, 0.69, 1.49, 2.23, 2.71, 3.26, 3.68], "uncorrected_energy_eV": [0.0, 0.08, 0.7, 2.17, 1.03, 0.44, 0.41], "lengths_angstrom": {"O95–H246": [2.51, 2.41, 1.96, 1.34, 1.0, 0.99, 0.99], "Si152–Si170": [3.12, 3.08, 2.92, 2.61, 2.45, 2.38, 2.38], "Si152–H246": [1.64, 1.61, 1.58, 1.67, 1.94, 2.24, 2.26], "Si170–H246": [1.62, 1.58, 1.55, 1.88, 2.26, 2.6, 2.64]}}, "r²SCAN": {"distance_along_it_angstrom": [0.0, 0.77, 1.53, 2.25, 2.78, 3.24, 3.71], "uncorrected_energy_eV": [0.0, 0.1, 0.76, 2.19, 1.07, 0.62, 0.57], "lengths_angstrom": {"O95–H246": [2.51, 2.39, 1.96, 1.34, 1.0, 0.99, 0.99], "Si152–Si170": [3.12, 3.08, 2.91, 2.61, 2.45, 2.39, 2.39], "Si152–H246": [1.64, 1.62, 1.59, 1.68, 1.99, 2.24, 2.27], "Si170–H246": [1.62, 1.58, 1.56, 1.89, 2.32, 2.59, 2.66]}}}, "hydrogen's_vibrations_in_r²SCAN": {"moving_atoms_with_all_others_held": ["H246"], "harmonic_modes_per_cm": {"start": [842, 1005, 1936], "top": ["1268i", 708, 1687], "end": [569, 1230, 3234]}, "zero_point_energy_to_add_eV": {"barrier": {"H": -0.086, "D": -0.061}, "reverse_barrier": {"H": -0.164, "D": -0.116}, "reaction_energy": {"H": 0.077, "D": 0.055}}}, "rates": {"about": "Estimates as (kT/h) exp(−barrier/kT), with any zero-point term above, and with no entropy or tunnelling. They are for atoms that already lie as at that end, so the supply of a reactant isn't in them. A barrier under 0.15 eV has none, nor has a path with no top between its ends, or an end that is held or that lies over a dip. The isotope ratio is from the harmonic partition functions of the modes above. An error of 0.1 eV is a factor of 18 at 125 °C, and of 6 at 400 °C.", "forward at 125 °C": {"log10_per_second": {"HSE06": -13.3, "HISS": -15.9, "r²SCAN": -13.6}, "spread_in_decades": 2.6, "rate_over_that_with_D_for_every_moving_H": 2.1}, "forward at 400 °C": {"log10_per_second": {"HSE06": -2.4, "HISS": -3.9, "r²SCAN": -2.5}, "spread_in_decades": 1.5, "rate_over_that_with_D_for_every_moving_H": 1.7}, "reverse at 125 °C": {"log10_per_second": {"HSE06": -7.5, "HISS": -8.8, "r²SCAN": -5.8}, "spread_in_decades": 3.0, "rate_over_that_with_D_for_every_moving_H": 4.2}, "reverse at 400 °C": {"log10_per_second": {"HSE06": 1.0, "HISS": 0.3, "r²SCAN": 2.1}, "spread_in_decades": 1.8, "rate_over_that_with_D_for_every_moving_H": 2.5}}, "electrons_in_HSE06": {"gap of amorphous InGaZnO₄, eV": 2.62, "start": {"iao_charges": {"H246": -0.26, "Si170": 1.78, "Si152": 1.8, "O95": -0.9}, "localised orbitals over the valence edge of amorphous InGaZnO₄": [{"eV": 4.6, "spin": "both", "filling": 0.0, "largest_shares": {"H246": 0.23, "Si152": 0.16, "Si170": 0.15, "O97": 0.07}}]}, "top": {"iao_charges": {"H246": 0.24, "Si170": 1.51, "Si152": 1.55, "O95": -0.85}, "localised orbitals over the valence edge of amorphous InGaZnO₄": [{"eV": 4.66, "spin": "both", "filling": 0.0, "largest_shares": {"H246": 0.24, "Si152": 0.18, "Si170": 0.1, "O95": 0.08}}]}, "end": {"iao_charges": {"H246": 0.42, "Si170": 1.44, "Si152": 1.37, "O95": -0.75}}}, "ends_in_HSE06": {"start": [{"atom": "H246", "bonds_angstrom": {"Si170": 1.615, "Si152": 1.643}, "bond_angles_degrees": [146.4]}, {"atom": "Si170", "bonds_angstrom": {"O194": 1.577, "O118": 1.58, "O97": 1.582, "H246": 1.615}, "bond_angles_degrees": [97.8, 98.0, 110.0, 111.1, 118.3, 118.6]}, {"atom": "Si152", "bonds_angstrom": {"O95": 1.589, "O220": 1.59, "O213": 1.594, "H246": 1.643}, "bond_angles_degrees": [92.6, 102.1, 108.1, 113.5, 115.8, 120.4]}, {"atom": "O95", "bonds_angstrom": {"Si152": 1.589, "Si164": 1.655}, "bond_angles_degrees": [143.1]}], "end": [{"atom": "H246", "bonds_angstrom": {"O95": 0.986}}, {"atom": "Si170", "bonds_angstrom": {"O194": 1.6, "O97": 1.602, "O118": 1.651, "Si152": 2.384}, "bond_angles_degrees": [95.5, 104.7, 106.1, 112.2, 113.0, 125.3]}, {"atom": "Si152", "bonds_angstrom": {"O213": 1.608, "O220": 1.613, "O95": 1.836, "Si170": 2.384}, "bond_angles_degrees": [94.4, 102.0, 110.1, 114.0, 114.8, 118.2]}, {"atom": "O95", "bonds_angstrom": {"H246": 0.986, "Si164": 1.747, "Si152": 1.836}, "bond_angles_degrees": [102.1, 115.0, 142.3]}]}, "near_atoms_in_HSE06_angstrom": {"start": {"H246": [0.39, 0.56, 1.26], "O95": [-1.1, -0.83, -0.2], "Si152": [-0.83, -0.54, 1.33], "Si170": [1.9, 0.86, 0.79], "O118": [1.75, 0.4, -0.72], "O213": [-1.77, 0.46, 2.15], "O220": [-0.31, -1.8, 2.14], "Si164": [-2.29, -1.22, -1.28], "O194": [2.64, -0.1, 1.8], "Si151": [1.8, 0.73, -2.32], "O97": [2.31, 2.36, 1.07], "O128": [0.72, 1.88, -2.57], "O203": [-1.8, 2.74, 0.9], "O210": [-2.88, 0.16, -1.81], "O180": [1.48, -0.52, -3.28], "O204": [-1.81, -2.03, -2.59], "O182": [2.99, -2.19, 0.33], "Si167": [-2.33, 2.0, 2.28], "O237": [-3.35, -2.02, -0.37], "Si145": [3.13, -1.65, 1.84], "Si171": [0.68, -3.12, 2.33], "O116": [0.75, -3.88, 0.91], "O235": [2.12, -2.5, 2.74], "Si172": [-0.8, 4.02, 1.19], "O91": [0.31, 3.39, 2.21], "Si169": [1.9, 3.54, 2.15], "O195": [4.4, -0.78, -1.35]}, "top, those over 0.1 Å from the start": {"H246": [0.0, 0.0, 0.0], "Si152": [-0.67, -0.51, 1.44], "Si170": [1.55, 0.7, 0.8], "O213": [-1.61, 0.48, 2.27], "O194": [2.47, -0.14, 1.79], "O97": [1.81, 2.23, 1.15], "O203": [-1.65, 2.73, 0.99], "Si167": [-2.24, 2.01, 2.36], "O116": [0.85, -3.96, 0.95], "Si172": [-0.81, 4.12, 1.26], "O91": [0.27, 3.78, 2.44]}, "end, those over 0.1 Å from the start": {"H246": [-0.17, -0.46, -0.79], "O95": [-0.97, -0.76, -0.3], "Si152": [-0.51, -0.39, 1.44], "Si170": [1.53, 0.7, 0.87], "O118": [1.47, 0.32, -0.73], "O213": [-1.67, 0.49, 2.14], "O194": [2.68, -0.09, 1.66], "O97": [1.86, 2.25, 1.12], "O203": [-1.66, 2.77, 0.94], "O182": [3.11, -2.29, 0.37], "O237": [-3.17, -2.05, -0.24], "O116": [0.87, -3.92, 0.95], "Si172": [-0.8, 4.14, 1.24], "O91": [0.28, 3.77, 2.41]}}, "other_routes_in_r²SCAN": ["Its top lies 0.00 eV over the given one's.", "Its top lies 0.10 eV over the given one's."], "run_times": ["r²SCAN relaxation in our DFT code (245 atoms): 64 s on 16 vCPUs (AMD EPYC).", "r²SCAN single point with a search for lower states in our DFT code, 4 runs (245 atoms): 119 to 210 s each on 16 vCPUs (AMD EPYC).", "sketches of the reaction's routes from a model of springs: 6 s on 2 vCPUs (AMD EPYC).", "searches for saddles and their ends with a learned potential, and not DFT (245 atoms): 18 s on one shared H100.", "r²SCAN single point in our DFT code, 4 runs (245 atoms): 54 to 142 s each on 16 vCPUs (AMD EPYC, Intel Xeon).", "r²SCAN relaxation of a reaction's end in our DFT code, 8 runs (245 atoms): 95 to 149 s each on 16 vCPUs (AMD EPYC, Intel Xeon).", "r²SCAN elastic band in our DFT code, 3 runs (245 atoms): 635 to 797 s each on 16 vCPUs (AMD EPYC).", "HSE06 relaxation in our DFT code (245 atoms): 499 s on 16 vCPUs (AMD EPYC).", "HSE06 single point with a search for lower states in our DFT code, 4 runs (245 atoms): 36 to 49 s each on one H200.", "HSE06 relaxation of a reaction's end in our DFT code (245 atoms): 19 s on one H200.", "HSE06 relaxation of a reaction's end in our DFT code (245 atoms): 23 s on one H100.", "HSE06 elastic band in our DFT code (245 atoms): 98 s on one H200.", "HISS single point with a search for lower states in our DFT code, 2 runs (245 atoms): 63 to 69 s each on one H100.", "HISS single point with a search for lower states in our DFT code, 2 runs (245 atoms): 51 to 61 s each on one H200.", "r²SCAN displacements of hydrogen in our DFT code, 3 runs (245 atoms): 203 to 371 s each on 16 vCPUs (AMD EPYC, Intel Xeon)."]}